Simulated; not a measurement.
{"formula": "LiBeN2H5F4", "space_group": "Pna2_1", "property": "Bader charges", "method": {"name": "r²SCAN, with Bader's analysis of the density", "program": "our DFT code", "known_error": "In our tests on over 100 crystals, our DFT code's and VASP's mean charges of an element differed by 0.01 e in the median, and by about 0.3 e at most, in perchlorates, where our DFT code's match a calculation with all the electrons."}, "notes": ["Sites are numbered by element in the order of the structure's list, and are given only where an element's atoms differ by 0.05 e or more.", "A Bader charge is not an oxidation state: in a salt it's usually smaller, and in an alloy it also counts how the atoms share the space.", "Our own script averages the atoms' charges, and gives any maximum of the density on a bond between two like atoms of a non-metal or metalloid to those atoms.", "The remaining notes are on the crystal's structure and ground state.", "The gap in r²SCAN is typically 20 to 30% too narrow, by our tests."], "values": {"mean_charges_e": {"Li": 0.91, "Be": 1.78, "N": -0.78, "H": 0.49, "F": -0.89}, "charges_of_unlike_sites_e": {"H1": 0.46, "H2": 0.49, "H3": 0.52, "H4": 0.45, "H5": 0.52}, "mean_basin_volumes_Å3": {"Li": 3.0, "Be": 1.3, "N": 13.4, "H": 2.6, "F": 16.1}}, "structure": {"cell": {"a": 9.789, "b": 8.807, "c": 5.046}, "sites": [["Li", "4a", 0.1817, 0.0635, 0], ["Be", "4a", 0.158, 0.8712, 0.4995], ["N", "4a", 0.0222, 0.5868, 0.9861], ["N", "4a", 0.0562, 0.275, 0.4916], ["H", "4a", 0.0099, 0.5397, 0.8009], ["H", "4a", 0.0265, 0.1986, 0.349], ["H", "4a", 0.0463, 0.2265, 0.6766], ["H", "4a", 0.122, 0.6174, 0.0039], ["H", "4a", 0.1575, 0.3009, 0.4593], ["F", "4a", -0.0025, 0.8587, 0.4821], ["F", "4a", 0.195, 0.8868, 0.8003], ["F", "4a", 0.2029, 0.015, 0.3496], ["F", "4a", 0.2215, 0.7274, 0.3803]], "relaxed_in": "r²SCAN", "starting_structure": "a measured one from the Crystallography Open Database"}, "ground_state": {"method": "r²SCAN", "program": "our DFT code", "energy_above_hull_meV_per_atom": 107, "magnetic_order": "none"}, "run_times": {"this_property": ["Our DFT code, r²SCAN single point with Bader charges (52 atoms, 90 k-points): 19 s on 16 vCPUs (AMD EPYC)."]}}